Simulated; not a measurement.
{"formula": "BiSBr", "space_group": "Pnma", "property": "Bader charges", "method": {"name": "r²SCAN+rVV10, with Bader's analysis of the density", "program": "our DFT code", "known_error": "In our tests on over 100 crystals, our DFT code's and VASP's mean charges of an element differed by 0.01 e in the median, and by about 0.3 e at most, in perchlorates, where our DFT code's match a calculation with all the electrons."}, "notes": ["A Bader charge is not an oxidation state: in a salt it's usually smaller, and in an alloy it also counts how the atoms share the space.", "Our own script averages the atoms' charges, and gives any maximum of the density on a bond between two like atoms of a non-metal or metalloid to those atoms.", "The values leave out spin–orbit coupling.", "The remaining notes are on the crystal's structure and ground state.", "Without spin–orbit coupling, the gap in r²SCAN+rVV10 of a compound of Pb, Bi or Po can be far wider than the real one, as it is in PbTe and Bi₂Te₃.", "With spin–orbit coupling a gap in r²SCAN+rVV10 is usually too narrow, so it needn't be nearer the real one than the gap without."], "values": {"mean_charges_e": {"Bi": 1.4, "S": -0.82, "Br": -0.58}, "mean_basin_volumes_Å3": {"Bi": 22.8, "S": 25.9, "Br": 33.4}}, "structure": {"cell": {"a": 8.23, "b": 4.06, "c": 9.821}, "sites": [["Bi", "4c", 0.1366, 0.25, 0.132], ["S", "4c", 0.3344, 0.25, 0.4483], ["Br", "4c", 0.0106, 0.25, 0.6742]], "relaxed_in": "r²SCAN+rVV10", "starting_structure": "a calculated one from the Materials Project"}, "ground_state": {"method": "r²SCAN+rVV10", "program": "our DFT code", "energy_above_hull_meV_per_atom": 0, "magnetic_order": "none"}, "run_times": {"this_property": ["Our DFT code, r²SCAN+rVV10 single point with Bader charges (12 atoms, 126 k-points): 22 s on 4 vCPUs (AMD EPYC)."]}}